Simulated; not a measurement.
{"formula": "RbLuMgS3", "space_group": "Cmcm", "property": "refractive index and optical absorption", "method": {"name": "r²SCAN+rVV10 by independent particles, moved to HSE06's gap, without excitons, local fields, phonons or spin–orbit coupling", "program": "dft", "known_error": "In our tests on 54 crystals with direct gaps over 1.2 eV, it missed the refractive index measured below the gap by 3% on average, while Abbe numbers were about a quarter too high, and absorption near the edge was often only half the measured."}, "notes": ["The onsets share the error of HSE06's gap. In our tests on 150 semiconductors to which it gave 1 to 4 eV, HSE06 missed the measured gap by 0.3 eV on average, and was up to about 1 eV too narrow in ionic ones.", "Coordinates of k are in the reciprocal axes of the conventional cell.", "The remaining notes are on the crystal's structure and ground state.", "The gap in r²SCAN+rVV10 is typically 20 to 30% too narrow, by our tests."], "values": {"refractive_index_at_long_wavelengths": 2.08, "electronic_permittivity": 4.32, "refractive_index_at_589_nm": 2.15, "refractive_index_at_589_nm_by_polarisation": {"along a": 2.2, "along b": 2.09, "along c": 2.17}, "birefringence_at_long_wavelengths": 0.086, "birefringence_at_589_nm": 0.104, "abbe_number": 20, "onset_of_direct_absorption_at_1_per_μm_eV": 4.07, "onset_above_band_gap_eV": 0.11, "onset_of_direct_absorption_at_10_per_μm_eV": 4.55, "direct_absorption_at_589_nm_per_μm": 0, "efficiency_of_an_ideal_solar_cell_0.5_μm_thick_by_direct_absorption_percent": 0.0}, "structure": {"cell": {"a": 4.003, "b": 14.574, "c": 10.505}, "sites": [["Rb", "4c", 0, 0.2623, 0.25], ["Lu", "4a", 0, 0, 0], ["Mg", "4c", 0, 0.5412, 0.25], ["S", "4c", 0, 0.9461, 0.25], ["S", "8f", 0, 0.3806, 0.5514]], "relaxed_in": "r²SCAN+rVV10", "starting_structure": "a calculated one from the Open Quantum Materials Database"}, "ground_state": {"method": "r²SCAN+rVV10", "program": "dft", "energy_above_hull_meV_per_atom": 69, "magnetic_order": "none"}, "notes_on_the_results": {"notes": ["Every transition is moved up by 0.65 eV, which makes the least direct gap 4.05 eV, as in HSE06. The band gap in HSE06 is 3.96 eV, and without phonons nothing is absorbed between the two.", "The transition across r²SCAN+rVV10's least direct gap, at the zone-boundary point k = (0, 1, 0), is allowed: its Kane energy 2|p|²/m is 2.02 eV, as a mean over polarisations (6.1 along a, 0.00 along b and 0.00 along c).", "Some polarisation reaches 1 per μm at 4.05 eV, and at 4.38 eV all of them do, a spread of 0.33 eV. By axis, it is first reached at 4.05 eV along a, 4.37 eV along b and 4.35 eV along c.", "Up to 11 eV, the mean ε₂, smoothed by 0.1 eV, has peaks of 6.1 at 5.4 eV and 7.1 at 7.7 eV."]}, "run_times": {"this_property": ["HSE06 single point with band energies (12 atoms, 24 k-points, bands at 3 k-points): 19 s on 16 vCPUs (Intel Xeon).", "r²SCAN+rVV10 single point with independent-particle optics (12 atoms, 81 k-points, 128 bands, k·p interpolation between the k-points): 86 s on 4 vCPUs (Intel Xeon).", "r²SCAN+rVV10 single point with independent-particle optics (12 atoms, 81 k-points, 1 k-point for the optics, 35 empty bands): 40 s on 4 vCPUs (Intel Xeon).", "Together these used 13 vCPU-minutes."]}}